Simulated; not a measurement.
{"formula": "Nb2Pd3Se8", "space_group": "Pbam", "property": "point defect", "of": {"defect": "Br on Se's site", "site": ["Se", "4h", 0.0672, 0.3756, 0.5]}, "method": {"name": "HSE06 supercell at one k-point, with the atoms held where r²SCAN left them after a search in PBEsol, and corrected for its size", "program": "VASP 6.6.1, with our DFT code for the band gap and the permittivities, and pydefect 0.10.1 for the correction"}, "notes": ["Only the nearest neighbours are listed, so longer bonds may be left out."], "caution": "Some of these results are doubtful; see the notes after them.", "values": {"host_band_gap_eV": 1.01, "stable_charges": [1, 0], "further_charges_may_be_stable": true, "transition_levels": [{"charges": "+1/0", "above_valence_band_eV": 0.86, "below_conduction_band_eV": 0.14}]}, "structure": {"cell": {"a": 11.029, "b": 15.384, "c": 3.592}, "sites": [["Pd", "2a", 0, 0, 0], ["Pd", "4g", 0.1398, 0.2776, 0], ["Nb", "4h", 0.2, 0.8776, 0.5], ["Se", "4g", 0.0316, 0.8427, 0], ["Se", "4g", 0.2227, 0.0011, 0], ["Se", "4h", 0.0672, 0.3756, 0.5], ["Se", "4h", 0.2341, 0.7131, 0.5]], "relaxed_in": "r²SCAN", "starting_structure": "a calculated one from the Materials Project"}, "ground_state": {"method": "r²SCAN", "program": "our DFT code", "energy_above_hull_meV_per_atom": 0, "magnetic_order": "none"}, "notes_on_the_results": {"notes": ["Charges from +1 to −1 were calculated, in a supercell of 78 atoms whose images lie 10.8 Å apart. There, at one mean-value k-point, away from Γ, VASP relaxed twelve defect structures with PBEsol, and then, with r²SCAN, the best at each charge that the defect held. A relaxation stops, often at its first step in the second functional, once it is predicted to gain under 4 meV more in the first or 8 meV in the second, and that gain is counted. One that runs out of steps may have up to 50 meV left. The size correction (after Kumagai and Oba) uses a static permittivity of 12.9 to 19.2 by axis. Of three sites it is on the one that is lowest at a charge of +1, by 0.01 and 0.28 eV in PBEsol. Its other charges were started only there, and on another site its levels may differ. Of the four sites that Se has, only three were calculated.", "VASP then ran HSE06 on three of the defect's structures and on the perfect cell, with the atoms held. Those are the states that were stable in r²SCAN or might become so, and the hybrid hasn't tested any other charge. The valence-band top is the perfect cell's highest level, moved by r²SCAN's step from its k-point to the true top, and the gap of 1.0 eV is HSE06's by our DFT code.", "As the Fermi level rises through the gap, the defect's charge goes from +1 to 0. (+1/0) lies 0.86 eV above the valence-band top and 0.14 eV below the conduction-band bottom. No negative state was found to be stable in the gap (though the crossing (0/−1) lies only 0.23 eV inside the conduction band).", "Counting from the valence-band top, the study from r²SCAN's energies, in the same gap, has (+1/0) at 0.80 eV.", "At a charge of +1, it has 2 Pd at 2.56 Å and 1 Nb at 2.70 Å, where Se had 2 Pd at 2.48 Å and 1 Nb at 2.57 Å. At a charge of 0, with one unpaired electron and 52% of the atoms' spin on two Pd and one Nb, it has 2 Pd at 2.61 Å and 1 Nb at 2.71 Å, where Se had 2 Pd at 2.48 Å and 1 Nb at 2.57 Å.", "This method has missed carriers that trap themselves on low-spin Co in its oxides, so it may miss one on Pd here, and a level near a band edge may in truth be deeper. At a charge of −1 the extra electrons spread widely from each of the search's usual starting structures that settled in PBEsol, whose conduction band lies too low. So four distorted starting structures were relaxed again at a k-point where that band lies 0.38 eV higher. None gave a settled structure with those electrons localised in the gap. A DX centre isn't ruled out.", "The remaining notes are on the crystal's structure and ground state.", "At its size, the gap in r²SCAN is typically 20 to 40% too narrow, by our tests, and can be under half the real one."], "on_the_method": {"known_error": "Twenty donors' levels were 0.13 eV from measured ones on average, but the eight deeper than 0.1 eV were 0.3 off and the worst 1.2."}}, "run_times": {"this_property": ["Our DFT code, r²SCAN single point (26 atoms, 20 k-points): 37 s on 4 vCPUs (Intel Xeon).", "Our DFT code, HSE06 single point with band energies (26 atoms, 24 k-points, bands at 4 k-points): 7.4 min on 32 vCPUs (Intel Xeon).", "Our DFT code, HSE06 single point (26 atoms, 24 k-points): 7.0 min on 32 vCPUs (Intel Xeon).", "Our DFT code, r²SCAN single point with band energies (26 atoms, 32 k-points, bands at 4 k-points): 84 s on 4 vCPUs (Intel Xeon).", "Our DFT code, r²SCAN DFPT Γ-point phonons, permittivity and Born charges with their ground state (26 atoms, 72 k-points, further k-points of its own for the field's response): 11 min on 16 vCPUs (Intel Xeon).", "pydefect, finite-size charge corrections, 20 runs: 2 to 3 s each on 4 vCPUs, summing to 42 s.", "Its runs, timed or not, include those on the perfect crystal, and the semilocal search for the defect's structures."]}}